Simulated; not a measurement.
{"formula": "ZnTaO3F", "space_group": "P-1", "property": "point defect", "of": {"defect": "Li on Zn's site"}, "method": {"name": "r²SCAN supercell at one k-point, searched from several starting structures in PBEsol, corrected for its size, and set against HSE06's band edges", "program": "VASP 6.6.1, with our DFT code for the band edges and the permittivity, and pydefect 0.10.1 for the correction", "known_error": "Twenty-four acceptors' levels were 0.26 eV from measured ones on average, and mostly too deep, and localised holes were up to 0.8 eV too deep; formation energies were 0.5 eV off for Schottky and Frenkel pairs, nearly all in halides, and a like calculation of neutral oxygen vacancies was 0.8 eV off."}, "notes": ["Charges from +1 to −1 were calculated, in a supercell of 72 atoms whose images lie 9.9 Å apart. There, at one mean-value k-point, away from Γ, VASP relaxed eight defect structures with PBEsol, and then, with r²SCAN, the best at each charge that the defect held. A relaxation stops, often at its first step in the second functional, once it is predicted to gain under 4 meV more in the first or 8 meV in the second, and that gain is counted. One that runs out of steps may have up to 50 meV left. The size correction (after Kumagai and Oba) uses a static permittivity of 8.0 to 17.6 by axis.", "Only the nearest neighbours are listed, so longer bonds may be left out. In such a compound of Ta, HSE06's gap may be too wide as well as too narrow, and the levels' depths err with it. The edges' error also passes into the formation energies of charged states, and of those with a shallow or localised carrier.", "The remaining notes are on the crystal's structure and ground state.", "In a wide-gap oxide of Ti, V, Nb, Ta, Mo or W, the gap in r²SCAN is typically 0 to 15% below the measured edge of absorption, by our tests."], "caution": "Some of these results are doubtful; see the notes after them.", "structure": {"cell": {"a": 3.788, "b": 6.655, "c": 6.503, "alpha": 69.05, "beta": 88.51, "gamma": 87.3}, "sites": [["Zn", "2i", 0.1253, 0.3488, 0.2076], ["Ta", "2i", 0.2494, 0.1603, 0.7856], ["O", "2i", 0.212, 0.384, 0.9021], ["O", "2i", 0.2431, 0.3097, 0.4955], ["O", "2i", 0.2504, 0.9191, 0.1417], ["F", "2i", 0.2679, 0.8665, 0.739]], "relaxed_in": "r²SCAN", "starting_structure": "a calculated one from the Open Quantum Materials Database"}, "values": {"host_band_gap_eV": 5.98, "stable_charges": [0, -1], "further_charges_may_be_stable": true, "transition_levels": [{"charges": "0/-1", "above_valence_band_eV": 1.23, "below_conduction_band_eV": 4.74, "kind": "hole localised at the defect"}], "formation_energy_with_fermi_level_at_valence_band_top_eV": {"0": 2.28, "-1": 3.51}, "formation_energy_with_fermi_level_in_mid_gap_eV": 0.52, "growth_for_these_energies": {"favours_the_defect": "most", "chemical_potentials_from_elements_at_0_K_eV": {"Li": -3.57, "Zn": -2.23}, "in_equilibrium_with": ["the phases into which the crystal would decompose, in its place", "O₂ gas at 1000 K and 1 bar", "solid ZnF₂ from the Materials Project", "solid ZnTa₂O₆ from the Materials Project", "solid LiF from the Materials Project", "solid TaO₂F from our own calculations"]}, "unpaired_electrons": {"0": 1, "-1": 0}, "capture_of_a_carrier": {"charge_before": 0, "captures": "electron", "zero_phonon_line_eV": 4.74, "relaxation_energy_eV": 1.42, "mean_phonon_energy_meV": 68, "huang_rhys_factor": 21.0, "classical_barrier_to_nonradiative_capture_eV": 1.94, "emission_peak_if_radiative_eV": 3.32, "emission_width_at_300_K_eV": 0.79}}, "ground_state": {"method": "r²SCAN", "program": "our DFT code", "energy_above_hull_meV_per_atom": 33, "magnetic_order": "none"}, "notes_on_the_results": {"notes": ["Aligned by the mean electrostatic potential, HSE06's valence-band top lies 0.87 eV below r²SCAN's, and its conduction-band bottom 0.38 eV above r²SCAN's, whose gap is 4.72 eV with the supercell's settings. These values leave out spin–orbit coupling, which narrows the ground state's gap by 0.02 eV. Unless it is said below, a deep level stays put while those edges move, so its depth changes by that edge's shift.", "At the level (0/−1) the hole is localised on a single O (one with 1 Li and 1 Ta neighbours). Its energy is taken from the orbital that it empties, in the distorted cell with that orbital filled, since r²SCAN would spread it out, and moves with the valence-band top from r²SCAN to HSE06. It isn't known whether the defect can turn positive, since no starting structure put a second hole into the first one's distortion.", "At a charge of −1, it has 3 O at 1.90 to 2.08 Å and 1 F at 1.94 Å, where Zn had 3 O at 1.86 to 2.06 Å and 1 F at 2.05 Å. At a charge of 0 the defect has the localised hole. 76% of its orbital is on one O, with 7% on one Ta and 7% on another O nearby. The first O's bond to Ta, of 1.76 Å, lengthens by 0.17 Å, and its bond to Li, of 1.90 Å, lengthens by 0.05 Å.", "These energies put the crystal 33 meV per atom above its competing phases of other formulas, so it is taken as level with them, which narrows the chemical potentials' range or fixes them.", "At a charge of 0 the defect can capture an electron from the conduction-band bottom, which frees 4.74 eV. The atoms then move, by 3.3 amu^½ Å in mass-weighted distance, and give 1.42 eV to phonons, so the emission peaks at 3.32 eV. Of that relaxation, 0.37 eV is the correction for the cell's size, mostly for the ions' polarisation beyond it. The motion and its forces are only those within the cell. By the forces that set off that motion, the phonons' mean energy is 68 meV, and so the Huang–Rhys factor is 21. That makes the band 0.73 eV wide at half its height in the cold, and 0.79 eV at 300 K. The two states' parabolas cross 1.9 eV up, which is the classical barrier to capture without light. Any error in HSE06's gap passes into these energies. Stiff modes rule the phonons' mean energy, so the Huang–Rhys factor is a lower bound. The electron is taken from its band's edge, though by this method it first traps itself in this crystal, by 0.56 eV, which would lower the zero-phonon line by as much. In our tests in GaN, this method's emission peaks were 0.15 to 0.9 eV too low.", "By this method a hole also traps itself in the perfect crystal, by 0.71 eV, so no more than the rest of its depth binds it to the defect.", "F₂ and O₂ are taken as no richer than at 1000 K and 1 bar, and all else is at 0 K. With the Fermi level less than 2.46 eV below the conduction-band bottom its energy is below zero, so it would form until it had pushed the Fermi level back."]}, "run_times": {"this_property": ["Our DFT code, r²SCAN single point (12 atoms, 54 k-points): 10 s on 4 vCPUs (AMD EPYC).", "Our DFT code, HSE06 single point with band energies (12 atoms, 45 k-points, bands at 8 k-points): 94 s on 16 vCPUs (AMD EPYC).", "Our DFT code, r²SCAN single point with band energies (12 atoms, 128 k-points, bands at 4 k-points): 14 s on 4 vCPUs (AMD EPYC).", "Our DFT code, r²SCAN DFPT Γ-point phonons, permittivity and Born charges with their ground state (12 atoms, 54 k-points, further k-points of its own for the field's response): 24 s on 16 vCPUs (AMD EPYC).", "pydefect, finite-size charge corrections, 16 runs: 2 to 4 s each on 4 vCPUs, summing to 45 s.", "Its runs, timed or not, include those on the perfect crystal, and any on an element, but not those behind its hull of competing phases."]}}